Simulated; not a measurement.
{"formula": "MgNiIrZn", "space_group": "F-43m", "property": "relaxed structure and formation energy", "method": {"name": "r²SCAN", "program": "our DFT code", "known_error": "On alloys and other crystals with few anions or none in our tests, it missed measured formation enthalpies by 0.05 eV per atom and volumes by 1.5% on average. Its competing phases and elements may have used any of our builds. Put on one zero, their energies agreed within 0.13 meV per atom in nine of ten, but about one magnetic run in fifty ended in another state."}, "notes": ["A learned potential took the relaxation's first steps, and DFT finished it. No distortion of lower symmetry was looked for, except any that an order of spins or orbitals brings, so the crystal may be unstable against one.", "The values with spin–orbit coupling rest on a further run, with no atom moved. All the others leave it out. In our tests on six compounds, our DFT code and VASP differed by 0.01 eV per atom on average in the coupling's effect on the formation energy.", "The hull is built from a list of measured and predicted phases of these elements, in the same method. Most of those were relaxed by a learned potential and then loosely by DFT, which in a few left the potential's cell as it was.", "In our tests the cohesive energies of 22 transition metals missed by 0.4 eV per atom on average, and a compound carries its elements' errors in proportion.", "The states at the Fermi level are averaged over about 0.1 eV.", "The formation energy is relative to hcp Mg, ferromagnetic fcc Ni, fcc Ir and hcp Zn.", "Our list of phases has no other structure of this formula, so none was compared."], "structure": {"cell": {"a": 5.975}, "sites": [["Mg", "4a", 0, 0, 0], ["Ni", "4c", 0.25, 0.25, 0.25], ["Ir", "4d", 0.75, 0.75, 0.75], ["Zn", "4b", 0.5, 0.5, 0.5]], "relaxed_in": "r²SCAN", "before_relaxation": {"source": "a calculated one from the Alexandria database", "space_group": "F-43m", "cell": {"a": 6.047}, "sites": [["Mg", "4a", 0, 0, 0], ["Ni", "4c", 0.25, 0.25, 0.25], ["Ir", "4d", 0.75, 0.75, 0.75], ["Zn", "4b", 0.5, 0.5, 0.5]]}}, "values": {"formation_energy_eV_per_atom": -0.246, "energy_above_hull_meV_per_atom": 82, "cohesive_energy_eV_per_atom": 3.99, "band_gap_eV": 0.0, "states_at_fermi_level_per_eV_per_atom": 0.38, "unenhanced_sommerfeld_coefficient_mJ_per_K2_per_mol_of_atoms": 0.89, "density_g_per_cm3": 10.61, "volume_Å3_per_atom": 13.33, "magnetic_order": "none", "formation_energy_with_spin_orbit_eV_per_atom": -0.233, "band_gap_with_spin_orbit_eV": 0.0, "states_at_fermi_level_with_spin_orbit_per_eV_per_atom": 0.38, "dimensions_of_bonding": 3, "is_polar": false, "nearest_neighbours_Å": {"Mg–Ir": 2.59, "Mg–Ni": 2.59, "Ni–Zn": 2.59}, "neighbours": {"Mg": "4 Ni at 2.59 Å, 4 Ir at 2.59 Å and 6 Zn at 2.99 Å", "Ni": "4 Mg at 2.59 Å, 4 Zn at 2.59 Å and 6 Ir at 2.99 Å", "Ir": "4 Mg at 2.59 Å, 4 Zn at 2.59 Å and 6 Ni at 2.99 Å", "Zn": "4 Ni at 2.59 Å, 4 Ir at 2.59 Å and 6 Mg at 2.99 Å"}, "lowest_mixture_of_other_formulas": [{"formula": "MgIr", "space_group": "Cmce", "share_of_atoms": 0.5, "formation_energy_eV_per_atom": -0.401, "structure_is_from": "the Materials Project"}, {"formula": "NiZn", "space_group": "P4/mmm", "share_of_atoms": 0.5, "formation_energy_eV_per_atom": -0.254, "structure_is_from": "the Materials Project"}], "energy_above_that_mixture_meV_per_atom": 82}, "notes_on_the_results": {"notes": ["Weak moments appear on a coarse mesh of k-points, but not on the finest."]}, "run_times": {"relaxation_and_ground_state": ["The learned potential PET-OMat, first guess at the structure, which DFT may not use (4 atoms): 7 s on 4 vCPUs (Intel Xeon).", "Our DFT code, r²SCAN single point, 8 runs: from 5 s (4 atoms, 9×9×9 k-mesh, light settings) to 18 s (8 atoms, 432 k-points, spin-polarised, light settings) on 4 vCPUs (AMD EPYC), summing to 72 s.", "Our DFT code, r²SCAN relaxation, 2 runs (4 atoms): 15 s (9×9×9 k-mesh, spin-polarised, 5 steps) and 16 s (16×16×16 k-mesh, 4 steps) on 4 vCPUs (AMD EPYC).", "Our DFT code, r²SCAN relaxation, 2 runs (4 atoms, 16×16×16 k-mesh, spin-polarised, 4 steps): 14 to 17 s each on 16 vCPUs (AMD EPYC).", "Our DFT code, r²SCAN single point with band energies (4 atoms, 9×9×9 k-mesh, bands at 145 k-points): 7 s on 4 vCPUs (AMD EPYC).", "Our DFT code, r²SCAN single point with density of states (4 atoms, 14×14×14 k-mesh): 14 s on 4 vCPUs (AMD EPYC).", "Our DFT code, r²SCAN+SOC single point with density of states (4 atoms, 14×14×14 k-mesh): 11 s on 16 vCPUs (AMD EPYC).", "Together these used 20 vCPU-minutes."]}}